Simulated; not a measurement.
{"formula": "SrSn3Se4", "space_group": "Pm", "property": "Mössbauer parameters", "of": {"nucleus": "119Sn"}, "method": {"name": "r²SCAN+rVV10", "program": "dft", "known_error": "In our tests its isomer shifts missed 27 measured ones by 0.12 mm/s on average, and its splittings were typically a quarter off, and too large for tin(II)."}, "notes": ["The parameters are for atoms at rest. Velocities are for the γ ray of 23.87 keV. The splitting has the sign of eQVzz, for the excited level's tabulated quadrupole moment Q of −132 mb (Stone, IAEA, INDC(NDS)-0833, 2021). A site's number counts its element's sites in the structure's order.", "The isomer shift is against CaSnO₃ or SnO₂, from the density at the nucleus by a straight line that is fitted to the measured shifts of 27 sites. How well it ranks similar crystals hasn't been tested.", "Spin–orbit coupling is left out, which can move the gradients at and beside Sn. In our tests it moved some heavy elements' by next to nothing, and Bi's in Bi₂Se₃ by over half."], "caution": "The crystal's structure or ground state is in some doubt; see the notes after the results.", "structure": {"cell": {"a": 4.446, "b": 4.222, "c": 11.818, "beta": 91.96}, "sites": [["Sr", "1a", 0, 0, 0], ["Sn", "1a", 0.2247, 0, 0.5064], ["Sn", "1b", 0.5238, 0.5, 0.7308], ["Sn", "1b", 0.7349, 0.5, 0.2398], ["Se", "1a", 0.3324, 0, 0.2499], ["Se", "1a", 0.9318, 0, 0.7358], ["Se", "1b", 0.4928, 0.5, 0.9598], ["Se", "1b", 0.8277, 0.5, 0.4642]], "relaxed_in": "r²SCAN+rVV10", "starting_structure": "a calculated one from the Open Quantum Materials Database"}, "values": {"sites": {"Sn1": {"isomer_shift_mm_per_s": 3.53, "quadrupole_splitting_mm_per_s": -0.83, "Vzz_1e21_V_per_m2": 9.14, "asymmetry": 0.74, "Vzz_axis": "towards a neighbouring Se"}, "Sn2": {"isomer_shift_mm_per_s": 3.21, "quadrupole_splitting_mm_per_s": 0.86, "Vzz_1e21_V_per_m2": -10.3, "asymmetry": 0.21, "Vzz_axis": "at 39° to its shortest bond (to Se)"}, "Sn3": {"isomer_shift_mm_per_s": 3.11, "quadrupole_splitting_mm_per_s": 1.15, "Vzz_1e21_V_per_m2": -13.9, "asymmetry": 0.14, "Vzz_axis": "at 36° to its shortest bond (to Se)"}}, "mean_isomer_shift_mm_per_s": 3.28}, "ground_state": {"method": "r²SCAN+rVV10", "program": "dft", "energy_above_hull_meV_per_atom": 31, "magnetic_order": "none"}, "notes_on_the_results": {"notes": ["By Löwdin's projections, Sn1's valence shell holds 1.84 s and 1.77 p electrons, of which the p orbital along the axis of Vzz holds 0.55 electrons, and the two across it 0.61 each on average; Sn2's valence shell holds 1.76 s and 1.87 p electrons, of which the p orbital along the axis of Vzz holds 0.71 electrons, and the two across it 0.58 each on average; Sn3's valence shell holds 1.71 s and 1.93 p electrons, of which the p orbital along the axis of Vzz holds 0.76 electrons, and the two across it 0.59 each on average. These counts move charge from anions to cations, so they compare only between sites with like neighbours, and to about 0.03 electron. In our tests an imbalance of under 0.2 electron followed the gradient poorly. In a few test crystals an s electron was worth about +3.6 mm/s of shift, and a p electron −0.4.", "The remaining notes are on the crystal's structure and ground state.", "At its size, the gap in r²SCAN+rVV10 is typically 20 to 40% too narrow, by our tests, and can be under half the real one."]}, "run_times": {"this_property": ["r²SCAN+rVV10 single point with electric field gradients (8 atoms, 196 k-points): 34 s on 4 vCPUs (AMD EPYC).", "r²SCAN+rVV10 single point (8 atoms, 196 k-points): 44 s on 4 vCPUs (AMD EPYC).", "Together these used 5.2 vCPU-minutes."]}}